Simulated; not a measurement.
{"formula": "Ag2HgGeS4", "space_group": "I-42m", "property": "point defect", "of": {"defect": "Ge vacancy"}, "method": {"name": "r²SCAN supercell at one k-point, searched from several starting structures in PBEsol, corrected for its size, and set against HSE06's band edges", "program": "VASP 6.6.1, with our DFT code for the band edges and the permittivity, and pydefect 0.10.1 for the correction"}, "notes": ["Charges from +4 to −4 were calculated, in a supercell of 48 atoms whose images lie 10.6 Å apart. There, at one mean-value k-point, away from Γ, VASP relaxed 58 defect structures with PBEsol, and then, with r²SCAN, the best at each charge that the defect held. A relaxation stops, often at its first step in the second functional, once it is predicted to gain under 4 meV more in the first or 8 meV in the second, and that gain is counted. One that runs out of steps may have up to 50 meV left. The size correction (after Kumagai and Oba) uses a static permittivity of 10.2 to 15.4 by axis, from our DFT code's perturbation theory with r²SCAN. That functional gives this crystal a direct gap of only 0.55 eV, so the permittivity is a rough one, from a coarse k-mesh that avoids the points of high symmetry.", "At a charge of −2 or above, the vacancy's holes can bond the anions around it in many ways. So further starting structures brought those anions together, or moved one towards the empty site. The most promising new structures, if any, were also relaxed in r²SCAN, and count where it finds them clearly lower. A still lower one isn't ruled out.", "The remaining notes are on the crystal's structure and ground state.", "r²SCAN puts Cu's and Ag's filled d levels too high, so such a compound's gap is typically 0.6 to 1.1 eV too narrow, and can close."], "caution": "Some of these results are doubtful; see the notes after them.", "values": {"host_band_gap_eV": 1.23, "stable_charges": [2, 0, -1], "further_charges_may_be_stable": true, "transition_levels": [{"charges": "+2/0", "above_valence_band_eV": 0.77, "below_conduction_band_eV": 0.46}, {"charges": "0/-1", "above_valence_band_eV": 1.07, "below_conduction_band_eV": 0.16}], "formation_energy_with_fermi_level_at_valence_band_top_eV": {"+4": 1.35, "+3": 0.9, "+2": 0.52, "0": 2.06, "-1": 3.13, "-2": 4.37, "-3": 6.15, "-4": null}, "formation_energy_with_fermi_level_in_mid_gap_eV": 1.75, "growth_for_these_energies": {"favours_the_defect": "most", "chemical_potentials_from_elements_at_0_K_eV": {"Ge": -1.33}, "in_equilibrium_with": ["elemental S", "solid HgS from the Materials Project", "solid Ag₄HgGe₂S₇ from the Materials Project", "solid Ag₈GeS₆ from the Materials Project"]}, "opposite_growth": {"chemical_potentials_from_elements_at_0_K_eV": {"Ge": -0.24}, "in_equilibrium_with": ["elemental Hg", "solid HgS from the Materials Project", "solid GeS₂ from the Materials Project"], "adds_to_formation_energy_eV": 1.08}, "unpaired_electrons": {"+2": 0, "0": 0, "-1": 1}, "capture_of_a_carrier": {"charge_before": -1, "captures": "hole", "zero_phonon_line_eV": 1.07, "relaxation_energy_eV": 0.37, "mean_phonon_energy_meV": null, "huang_rhys_factor": null, "classical_barrier_to_nonradiative_capture_eV": null, "emission_peak_if_radiative_eV": 0.7, "emission_width_at_300_K_eV": 0.33}}, "structure": {"cell": {"a": 5.627, "c": 11.701}, "sites": [["Ag", "4d", 0, 0.5, 0.25], ["Hg", "2a", 0, 0, 0], ["Ge", "2b", 0, 0, 0.5], ["S", "8i", 0.2232, 0.2232, 0.3837]], "relaxed_in": "r²SCAN", "starting_structure": "a calculated one from the Alexandria database"}, "ground_state": {"method": "r²SCAN", "program": "our DFT code", "energy_above_hull_meV_per_atom": 11, "magnetic_order": "none"}, "notes_on_the_results": {"notes": ["Aligned by the mean electrostatic potential, HSE06's valence-band top lies 0.46 eV below r²SCAN's, and its conduction-band bottom 0.23 eV above r²SCAN's, whose gap is 0.54 eV with the supercell's settings. These values leave out spin–orbit coupling, which narrows the ground state's gap by 0.03 eV. Unless it is said below, a deep level stays put while those edges move, so its depth changes by that edge's shift.", "The level (+2/0) takes more than one electron at once (negative U), and there the charge +1 lies 0.42 eV higher by a hydrogen-like estimate.", "At a charge of −1, with one unpaired electron and 57% of the atoms' spin on two S, one S atom nearby moves 2.4 Å, into the empty site, and then has 2 S at 2.06 Å. At a charge of 0, one S atom nearby moves 2.4 Å, into the empty site, and then has 2 S at 1.98 to 2.10 Å, while one other S atom moves 1.9 Å, and 4 atoms have between them formed 3 S–S bonds of 1.98 to 2.11 Å. At a charge of +2, one S atom nearby moves 1.9 Å, into the empty site, and then has 2 S at 1.99 to 2.09 Å, while one other S atom moves 1.9 Å towards the site, and 4 atoms have between them formed 3 S–S bonds of 1.99 to 2.09 Å.", "These energies put the crystal 2 meV per atom above its competing phases of other formulas, which is within the functional's error, so it is taken as level with them, which narrows the chemical potentials' range or fixes them.", "At a charge of −1 the defect can capture a hole from the valence-band top, which frees 1.07 eV. The atoms then rearrange, by 18.5 amu^½ Å in mass-weighted distance, and give 0.37 eV to phonons, so the emission peaks at 0.70 eV. Of that relaxation, 0.09 eV is the correction for the cell's size, mostly for the ions' polarisation beyond it. The motion and its forces are only those within the cell. An atom moves by 1.5 Å or more, so that distance is too long if a like site lies nearer. By the forces that set off that motion, the phonons' mean energy is 15 meV, and so the Huang–Rhys factor is 25. That makes the band 0.17 eV wide at half its height in the cold, and 0.33 eV at 300 K. The two states' parabolas cross 0.34 eV up, which is the classical barrier to capture without light. Any error in HSE06's gap passes into these energies. One pair of parabolas doesn't describe so long a move, so the phonons' energy, the Huang–Rhys factor and the barrier can't be trusted. In our tests in GaN, this method's emission peaks were 0.15 to 0.9 eV too low.", "With the Fermi level at the conduction-band bottom, Hg on Ge's site and a distant vacancy of Hg together cost 1.2 eV less, so there this vacancy may turn into such a pair.", "At a charge of −2, −3 and −4, where it isn't stable, the last carriers may be the band's own, which only so small a cell holds near the defect. The size correction reaches 2.9 eV, so the energy at a charge of −3 and −4 is less sure. The level (0/−1) lies inside r²SCAN's own conduction band, and would leave the gap if it moved with that edge to HSE06's. Only the nearest neighbours are listed, so longer bonds may be left out.", "Separate calculations, on this crystal or similar ones, suggest that, at a charge of −3 or −4, the vacancy may have a lower structure than this search found, in which an atom of another element has left its own site for the empty one. So the values that this is estimated to change most aren't given, and others may be off by some tenths of an eV. The other values and notes are for the structures that were found, which may persist behind a barrier that wasn't calculated.", "The remaining notes are on the crystal's structure and ground state.", "The crystal lies 11 meV per atom above another structure of this formula, one from the Materials Project in space group Pc."], "on_the_method": {"known_error": "This sort of defect wasn't checked systematically, but donors' levels deeper than 0.1 eV were 0.4 eV from measured ones on average, and anion vacancies' 0.6 eV; formation energies were 0.5 eV off for Schottky and Frenkel pairs, nearly all in halides, and a like calculation of neutral oxygen vacancies was 0.8 eV off."}}, "run_times": {"this_property": ["Our DFT code, HSE06 single point with band energies (8 atoms, 75 k-points, bands at 3 k-points): 53 s on 16 vCPUs (AMD EPYC).", "Our DFT code, r²SCAN single point with band energies (8 atoms, 5×5×5 k-mesh, bands at 4 k-points): 11 s on 4 vCPUs (AMD EPYC).", "Our DFT code, r²SCAN DFPT permittivity and Born charges with their ground state (8 atoms, 75 k-points): 4.5 min on 4 vCPUs (AMD EPYC).", "Our DFT code, r²SCAN DFPT Γ-point phonons with their ground state (8 atoms, 75 k-points): 8.2 min on 16 vCPUs (AMD EPYC).", "pydefect, finite-size charge corrections, 70 runs: 2 to 7 s each on 4 vCPUs, summing to 3.4 min.", "Its runs, timed or not, include those on the perfect crystal, and any on an element, but not those behind its hull of competing phases."]}}